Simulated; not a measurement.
{"formula": "KLuCoO3", "space_group": "Cmcm", "property": "refractive index and optical absorption", "method": {"name": "r²SCAN+U by independent particles, moved to HSE06's gap, without excitons, local fields, phonons or spin–orbit coupling", "program": "dft", "known_error": "We have no test on magnets, and in our tests on 54 other crystals with direct gaps over 1.2 eV, it missed the refractive index measured below the gap by 3% on average."}, "notes": ["In a magnet one shift for all transitions is crude, and those within an ion's own shell, which colour many such crystals, are missing.", "r²SCAN puts lutetium's filled 4f level too high, so it may form the valence top here or mix into it, where a real crystal's doesn't.", "The onsets share the error of HSE06's gap. In our tests on 44 magnetic insulators of 3d metals, HSE06 missed the measured gap, mostly an edge of absorption, by 0.7 eV on average, and was usually too wide.", "The remaining notes are on the crystal's structure and ground state.", "In our tests on oxides, the gap in r²SCAN with a U missed measured ones by 0.5 eV on average, and was about as often too wide as too narrow.", "r²SCAN+U can choose the wrong magnetic order, or give one to a crystal that really has none."], "structure": {"cell": {"a": 3.453, "b": 12.22, "c": 8.942}, "sites": [["K", "4c", 0, 0.2825, 0.25], ["Lu", "4a", 0, 0, 0], ["Co", "4c", 0, 0.5548, 0.25], ["O", "4c", 0, 0.9657, 0.25], ["O", "8f", 0, 0.3892, 0.5507]], "relaxed_in": "r²SCAN+U (U = 2.3 eV on Co)", "starting_structure": "a calculated one from the Open Quantum Materials Database"}, "values": {"refractive_index_at_long_wavelengths": 1.83, "electronic_permittivity": 3.36, "refractive_index_at_589_nm": 1.87, "refractive_index_at_589_nm_by_polarisation": {"along a": 1.9, "along b": 1.78, "along c": 1.93}, "birefringence_at_long_wavelengths": 0.13, "birefringence_at_589_nm": 0.147, "abbe_number": 28, "onset_of_direct_absorption_at_1_per_μm_eV": 3.57, "onset_above_band_gap_eV": 0.03, "onset_of_direct_absorption_at_10_per_μm_eV": 4.7, "direct_absorption_at_589_nm_per_μm": 0, "efficiency_of_an_ideal_solar_cell_0.5_μm_thick_by_direct_absorption_percent": 0.8}, "ground_state": {"method": "r²SCAN+U", "program": "dft", "energy_above_hull_meV_per_atom": 120, "magnetic_order": "antiferromagnetic"}, "notes_on_the_results": {"notes": ["Every transition is moved up by 1.10 eV, which makes the least direct gap 3.54 eV, as in HSE06. That is also its band gap.", "The transition across r²SCAN+U's least direct gap is weak: its Kane energy 2|p|²/m is 0.06 eV, as a mean over polarisations (0.18 along a, 0.00 along b and 0.00 along c). The first transition at that point whose mean Kane energy is 1 eV or more lies 1.15 eV higher.", "Some polarisation reaches 1 per μm at 3.54 eV, and at 4.12 eV all of them do, a spread of 0.58 eV. By axis, it is first reached at 3.54 eV along a, 4.12 eV along b and 3.85 eV along c.", "Up to 11 eV, the mean ε₂, smoothed by 0.1 eV, has peaks of 3.1 at 7.4 eV and 3.8 at 9.3 eV."]}, "run_times": {"this_property": ["HSE06 single point with band energies (24 atoms, 20 k-points, bands at 9 k-points, spin-polarised): 86 s on 16 vCPUs (Intel Xeon).", "r²SCAN+U single point with independent-particle optics (24 atoms, 120 k-points, 60-point k-mesh for the optics, 256 bands, k·p interpolation between the k-points, spin-polarised): 80 s on 16 vCPUs (AMD EPYC).", "r²SCAN+U single point with independent-particle optics (24 atoms, 120 k-points, 1 k-point for the optics, 76 empty bands, spin-polarised): 89 s on 16 vCPUs (Intel Xeon).", "Together these used 68 vCPU-minutes."]}}